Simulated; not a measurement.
{"formula": "Sr3Ni2Zn2As4", "space_group": "P-3m1", "property": "Bader charges", "method": {"name": "r²SCAN, with Bader's analysis of the density", "program": "our DFT code", "known_error": "In our tests on over 100 crystals, our DFT code's and VASP's mean charges of an element differed by 0.01 e in the median, and by about 0.3 e at most, in perchlorates, where our DFT code's match a calculation with all the electrons."}, "notes": ["Sites are numbered by element in the order of the structure's list, and are given only where an element's atoms differ by 0.05 e or more.", "A Bader charge is not an oxidation state: in a salt it's usually smaller, and in an alloy it also counts how the atoms share the space.", "Our own script averages the atoms' charges, and gives any maximum of the density on a bond between two like atoms of a non-metal or metalloid to those atoms.", "Electrons between the atoms, as in an electride, count as an atom's unless the density has a maximum there."], "caution": "The crystal's structure or ground state is in some doubt; see the notes after the results.", "structure": {"cell": {"a": 4.126, "c": 16.288}, "sites": [["Sr", "1a", 0, 0, 0], ["Sr", "2c", 0, 0, 0.2737], ["Ni", "2d", "1/3", "2/3", 0.1369], ["Zn", "2d", "1/3", "2/3", 0.5571], ["As", "2d", "1/3", "2/3", 0.3973], ["As", "2d", "1/3", "2/3", 0.8626]], "relaxed_in": "r²SCAN", "starting_structure": "a calculated one from the Alexandria database"}, "values": {"mean_charges_e": {"Sr": 1.41, "Ni": -0.28, "Zn": 0.55, "As": -1.19}, "charges_of_unlike_sites_e": {"As1": -1.26, "As2": -1.13}, "mean_basin_volumes_Å3": {"Sr": 18.9, "Ni": 18.5, "Zn": 15.2, "As": 29.0}}, "ground_state": {"method": "r²SCAN", "program": "our DFT code", "energy_above_hull_meV_per_atom": 57, "magnetic_order": "ferromagnetic", "kind_of_order_is_decided_in_this_method": false}, "notes_on_the_results": {"notes": ["The remaining notes are on the crystal's structure and ground state.", "The magnetic order is undecided, since the lowest states are too close to rank with confidence. DFT often gives a metal weak moments that the real one lacks, so this one's may not be real."]}, "run_times": {"this_property": ["Our DFT code, r²SCAN single point with Bader charges (11 atoms, 450 k-points, spin-polarised): 41 s on 16 vCPUs (AMD EPYC)."]}}